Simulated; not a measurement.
{"formula": "Sr3Ti2O7", "space_group": "I4/mmm", "property": "barrier to an ion's migration", "of": {"ion": "Sr", "charge": 2, "mechanism": "interstitial", "path": "the easiest"}, "method": {"name": "r²SCAN in a supercell, on paths from nudged elastic bands in the learned potential PET-MAD", "program": "The DFT code, with UPET 0.3.1 and ASE 3.30 for the paths", "known_error": "For insulators' own interstitials we have compared only four barriers with measurements, and plain r²SCAN was 0.2 to 0.4 eV too low for F in three fluorites, and 0.06 for Ag in AgBr; the highest of those barriers is about 1.0 eV."}, "notes": ["The barrier is the least energy, above the lowest form of one isolated interstitial, at which the hops that were found join into an endless path. The energy to make the interstitial, its binding to other defects, and zero-point motion are left out.", "The supercell has 108 atoms and repeats every 11.7 Å, with the crystal's lattice held. The interstitial is made by adding Sr²⁺, against a uniform background charge, so no polaron goes with it.", "The potential's own values, the hops' lengths and the size corrections come from structures that the learned potential PET-MAD relaxed and DFT didn't. The potential was trained on r²SCAN, and has no notion of charge.", "Each energy has its own size correction, for the strain between the defect and its periodic copies, which the potential finds in a cell of 216 atoms.", "Fixed settings of the search for hops, unless a run says otherwise: BFGS relaxes the defect's forms to 0.015 eV/Å or for 150 steps, whichever comes first. A band starts with 5 to 9 images between its ends, and has springs of 1 eV/Å² and the improved tangent. FIRE moves it to 0.3 eV/Å or for 25 steps, and then, with its top image climbing and looser limits for the others, to 0.04 eV/Å or for 80 steps. A band that passes a resting place is split there. A top image that hasn't settled is then moved on its own, by BFGS. A hop is given up if its ends relax to other places, if over 0.12 eV/Å is left on its top image, or if an atom jumps over 2.2 Å between images. In a larger cell BFGS relaxes each form and saddle to 0.01 eV/Å or for 110 steps, with a saddle kept from moving along its band. Any band still running 120 minutes into the search is stopped, and so is any relaxation at 180 minutes.", "Fixed settings of DFT's correction of a hop: it takes up to 10 quasi-Newton steps, which start from the potential's force constants and move no atom over 0.2 Å. They end once the next is predicted to change the energy by under 0.02 eV, or 0.06 after the last that is allowed, and that change is added. A saddle whose first forces reach 0.15 eV/Å (rms) is also tested by a step off it, if any step is left.", "The remaining notes are on the crystal's structure and ground state.", "The gap in r²SCAN is typically 20 to 30% too narrow, by our tests."], "caution": "Some of these results are doubtful; see the notes after them.", "structure": {"cell": {"a": 3.903, "c": 20.343}, "sites": [["Sr", "2a", 0, 0, 0], ["Sr", "4e", 0, 0, 0.1843], ["Ti", "4e", 0, 0, 0.4024], ["O", "2b", 0, 0, 0.5], ["O", "4e", 0, 0, 0.3065], ["O", "8g", 0, 0.5, 0.0961]], "relaxed_in": "r²SCAN", "starting_structure": "a measured one from the Crystallography Open Database"}, "values": {"barrier_eV": 1.2, "path_crosses_the_crystal": "in the ab plane", "hops_calculated_in_DFT": [{"between": "two like interstitial sites", "atoms_move_by_Å": [2.36, 2.36], "saddle_above_the_lowest_form_eV": 1.2}], "neighbours_of_the_ion_that_moves_farthest": {"at_the_limiting_saddle": "4 O at 2.30 to 2.38 Å, 3 more O at 2.98 to 3.03 Å and 2 Ti at 3.09 Å", "nearest_other_atom_there": "Sr at 2.72 Å", "nearest_O_there_had_they_not_moved": "2.06 to 2.41 Å", "nearest_O_when_it_is_on_its_lattice_site": "9 at 2.49 to 2.77 Å"}, "size_correction_in_the_barrier_eV": -0.06, "by_the_learned_potential_alone": {"barrier_eV": 1.21, "energies_along_the_limiting_hop_without_size_correction_eV": [0.0, 0.28, 0.87, 1.27, 0.91, 0.31, 0.0], "limiting_hop_bows_by_Å": 0.2}}, "ground_state": {"method": "r²SCAN", "program": "dft", "energy_above_hull_meV_per_atom": 0, "magnetic_order": "none"}, "notes_on_the_results": {"notes": ["As the potential relaxes it, without DFT, the interstitial is at (0.00, 0.50, 0.25), with 6 O at 2.38 to 2.71 Å and 4 Sr at 2.82 Å.", "On the potential's interstitial and saddle, r²SCAN found forces of 0.10 eV/Å (rms). Relaxing them in r²SCAN moved atoms by up to 0.10 Å. That took 1 step for the interstitial and 1 step for the saddle.", "No barrier is given for all three directions, since the search in the learned potential found no path in all three directions among the hops of up to 6.3 Å that it screened. It dropped 1 of those, for lying over about 5 eV halfway or for sliding to another resting place. Longer hops, and paths by way of any but the lowest few resting places, weren't tried.", "In the supercell the potential has 1.27 eV for the saddle that limits its own easiest path, and on the same structures, with no atom moved, a second potential, PET-OMat, has 1.23 eV.", "The search follows a limited number of forms and hops, and can miss a lower path. Of 4 candidate hops, 1 was followed to a saddle."]}, "run_times": {"this_property": ["The learned potential PET-MAD, relaxations and nudged elastic bands for an interstitial's hops (109 atoms, at least 1 path, minima and saddles relaxed again with 217 atoms): 2.6 min on 16 vCPUs (Intel Xeon).", "The learned potential PET-MAD, finite-difference Hessian to precondition DFT's steps, 2 runs (109 atoms): 1.9 to 2.0 min each on 4 vCPUs (Intel Xeon).", "r²SCAN single point, 4 runs (109 atoms, 1 k-point, charged cell): 63 to 73 s each on 4 vCPUs (AMD EPYC), summing to 4.6 min.", "Together these used 76 vCPU-minutes."]}}